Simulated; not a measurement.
{"formula": "In3TaO7", "space_group": "P-1", "property": "orbital make-up of the electronic states", "method": {"name": "r²SCAN, with Löwdin's projections of the states", "program": "our DFT code", "known_error": "In our tests on 61 crystals, our DFT code and VASP agreed within 0.05 eV on a centre and 1 point on a share nine times in ten, but another choice of orbitals often changes a share by 10 to 60% of itself, and typically moves a centre by 0.1 eV, or by 0.3 for an early metal's d and 0.7 for a metal's p."}, "notes": ["Our DFT code projects the states on free atoms' orbitals, made orthogonal by Löwdin's method, and our own script averages over energy, so counts and shares are approximate.", "A shell's centre is the mean energy of the middle 80% of its filled states, over all its element's atoms, and its marks are the means around their 10% and 90% points. Its count includes its share of the bonds, so a formally empty shell has one too.", "What a shell has below the lowest energy that is counted, as in the 2s bands of N, O and F, is left out, so its count can be short.", "Energies are from the valence-band top, and states are counted down to −12 eV, or −17 for In 5s. A shell may have gaps between its marks, so its centre is a mean and needn't be a level. Weight in a distant band can pull a mark far out, and the centre too.", "The shares of the highest filled and the lowest empty state are means over any states that are degenerate with them. Those within 0.3 eV can differ, since a flatter band nearby can outweigh that state.", "The rest of the states lies in shells that aren't named, such as most elements' outer s, or in no orbital, as between the atoms. Most metals' empty p shells aren't projected on, so their neighbours' counts and shares take in part of that weight.", "These states are calculated without spin–orbit coupling, which would split In 5p and Ta 5d.", "The remaining notes are on the crystal's structure and ground state.", "The gap of an oxide of Zn, Cd, In or tetravalent Sn in r²SCAN is often half the real one."], "caution": "The crystal's structure or ground state is in some doubt; see the notes after the results.", "values": {"filled_shells": {"In 5s": {"electrons_per_atom": 0.6, "centre_eV": -4.73, "lower_mark_eV": -5.7, "upper_mark_eV": -2.6}, "In 5p": {"electrons_per_atom": 0.7, "centre_eV": -3.07, "lower_mark_eV": -4.7, "upper_mark_eV": -1.3}, "Ta 5d": {"electrons_per_atom": 2.3, "centre_eV": -3.87, "lower_mark_eV": -5.6, "upper_mark_eV": -1.5}, "O 2p": {"electrons_per_atom": 4.9, "centre_eV": -2.23, "lower_mark_eV": -4.8, "upper_mark_eV": -0.4}}, "shares_within_0.3_eV_of_the_valence_band_top_percent": {"O 2p": 95, "Ta 5d": 1, "In 5p": 1, "the rest": 3}, "shares_within_0.3_eV_of_the_conduction_band_bottom_percent": {"In 5s": 47, "O 2p": 11, "Ta 5d": 9, "In 5p": 4, "the rest": 29}, "shares_of_the_highest_filled_state_percent": {"O 2p": 96, "the rest": 3}, "shares_of_the_lowest_empty_state_percent": {"In 5s": 51, "Ta 5d": 8, "O 2p": 7, "In 5p": 2, "the rest": 32}}, "structure": {"cell": {"a": 6.223, "b": 6.208, "c": 7.402, "alpha": 89.04, "beta": 73.77, "gamma": 81.52}, "sites": [["In", "2i", 0.0059, 0.536, 0.2541], ["In", "2i", 0.4524, 0.2628, 0.8995], ["In", "2i", 0.468, 0.2737, 0.3813], ["Ta", "1a", 0, 0, 0], ["Ta", "1b", 0, 0, 0.5], ["O", "2i", 0.0533, 0.9033, 0.2358], ["O", "2i", 0.0576, 0.2922, 0.0301], ["O", "2i", 0.0913, 0.2907, 0.4412], ["O", "2i", 0.3195, 0.901, 0.4732], ["O", "2i", 0.3409, 0.4368, 0.6693], ["O", "2i", 0.3558, 0.4787, 0.1609], ["O", "2i", 0.3571, 0.933, 0.8883]], "relaxed_in": "r²SCAN", "starting_structure": "a calculated one from the Alexandria database"}, "ground_state": {"method": "r²SCAN", "program": "our DFT code", "energy_above_hull_meV_per_atom": 99, "magnetic_order": "none"}, "notes_on_the_results": {"notes": ["The remaining notes are on the crystal's structure and ground state.", "Learned potentials relaxed some other structures of this formula and put them higher, and DFT didn't calculate them, so one may still be lower."]}, "run_times": {"this_property": ["Our DFT code, r²SCAN single point with density of states (22 atoms, 80 k-points, 720-point k-mesh for the density of states): 46 s on 16 vCPUs (AMD EPYC)."]}}